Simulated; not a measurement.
{"formula": "LiAmSiO4", "space_group": "P2_1/c", "property": "magnetic ordering temperature, exchange couplings and magnons", "method": {"name": "r²SCAN fit to collinear orders' energies, with a classical Monte Carlo", "program": "The DFT code and UppASD 6.0.2", "known_error": "Our tests had too few crystals with such spins to give its error."}, "notes": ["These values belong to the calculated collinear order, which may well not be the real one, and another order would have others.", "The couplings are from the energies of collinear orders, with the relaxed crystal held. 20 runs were made, in cells of up to 56 atoms. The k-meshes have 30 to 60 points.", "The Curie–Weiss temperature is much rougher than an ordering temperature, and can have the wrong sign where couplings compete.", "With the same couplings, quantum spins S would have mean-field and Curie–Weiss temperatures (S + 1)/S times as large as these classical ones.", "The remaining notes are on the crystal's structure and ground state.", "Nearly all the compounds of Am from which the hull is built are copies of like elements' compounds, so a missing competing phase is likelier than usual.", "A partly filled 5f shell has several states in r²SCAN, and a calculation can end in one that is up to 0.1 eV per atom above the lowest, with another gap and another ranking of the magnetic orders. In our tests against measurement, r²SCAN bound trivalent americium too weakly, by about 0.8 eV for each Am atom, and tetravalent by 0.4. So it can make americium divalent where it really isn't.", "The ground state's moments on americium are the spins alone, without the orbital moments that spin–orbit coupling brings. In trivalent americium, the usual kind, the orbital moment cancels the spin, so americium may really have no moment.", "r²SCAN puts the filled 5f levels of americium too high and the empty ones too low, so the real gap may be much wider than r²SCAN's, as it was by 1.5 to 2 eV in our tests of three dioxides.", "The ground state's two gaps alone don't show whether spin–orbit coupling has inverted the bands.", "With spin–orbit coupling a gap in r²SCAN is usually too narrow, unless the bands are inverted, so it needn't be nearer the real one than the gap without.", "r²SCAN can choose the wrong magnetic order, or give one to a crystal that really has none."], "values": {"neel_temperature_K": null}, "structure": {"cell": {"a": 5.542, "b": 6.289, "c": 11.079, "beta": 112.52}, "sites": [["Li", "4e", 0.0698, 0.1341, 0.4281], ["Am", "4e", 0.4482, 0.6231, 0.6485], ["Si", "4e", 0.0875, 0.6529, 0.3572], ["O", "4e", 0.1715, 0.6614, 0.9685], ["O", "4e", 0.2154, 0.065, 0.9417], ["O", "4e", 0.2276, 0.1406, 0.2204], ["O", "4e", 0.2271, 0.6611, 0.2507]], "relaxed_in": "r²SCAN", "starting_structure": "a guess, made by putting other elements into another crystal's structure, with its cell estimated from like compounds, by learned potentials and a fit to DFT's volumes"}, "ground_state": {"method": "r²SCAN", "program": "dft", "energy_above_hull_meV_per_atom": 12, "magnetic_order": "antiferromagnetic"}, "notes_on_the_results": {"notes": ["Because of the f moments of Am, none of the figures below is given as a value.", "They are fitted to E = −Σ J e·e over pairs of unit vectors, so a positive J favours parallel spins. There are 11 couplings, out to 7.3 Å, which take in those of longer bonds. Of the couplings, 3 are too small to tell from none, and taken as none. The fit has no separate term for one bond within that reach, at 6.94 Å, so its coupling is either missing or taken in by others. The fit misses the energies by 0.02 meV per spin, where those energies span 6.4 meV per spin. The spins are Am 6.0 μB, by the orders' net moments. Spin–orbit coupling is left out, and the functional describes the f moments of Am badly, so what follows may be far from the truth.", "The chief couplings in meV, each with the first atom's number of such neighbours and how their spins lie: Am–Am −2.55 (2 at 3.78 Å, opposed), +0.49 (1 at 3.87 Å, parallel), +0.27 (1 at 5.04 Å, parallel), +0.46 (2 at 5.54 Å, parallel), +0.20 (2 at 5.76 Å, opposed), +0.08 (2 at 6.36 Å, opposed), +0.22 (2 at 6.47 Å, opposed), −0.03 (2 at 7.26 Å, opposed).", "All of one atom's couplings add up to: Am +5.83 meV. In such a sum each counts as positive where it favours this order. In the model, parallel spins lie 4.2 meV per spin above this order, with the structure held.", "In the model this order is stable against every small turn, so no spiral, canting or other order lies lower.", "In a classical Monte Carlo (UppASD) it orders at 9.2 K, against 23 K in mean field. The Curie–Weiss temperature is −9.6 K for these classical spins.", "Magnons, by UppASD's linear spin-wave theory without anisotropy: their band is 2.3 meV wide, and long waves travel at 0.54 km/s in the fastest direction and 0.20 in the slowest."]}, "run_times": {"this_property": ["r²SCAN single point, 20 runs (spin-polarised): from 42 s (28 atoms, 60 k-points) to 3.6 min (56 atoms, 36 k-points) on 16 vCPUs, summing to 37 min.", "UppASD, classical Heisenberg Monte Carlo temperature scan with the model's ground state and spin waves (4 spins and 28 couplings per cell, supercells of some thousands of spins): 17 s on 16 vCPUs (Intel Xeon).", "Together these used 10 vCPU-hours."]}}